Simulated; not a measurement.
{"formula": "Ca2Pd4AuSn3", "space_group": "P-4m2", "property": "Mössbauer parameters", "of": {"nucleus": "197Au"}, "method": {"name": "r²SCAN", "program": "dft", "known_error": "Those of linear gold(I) were 11 to 38% too small, and those of square-planar gold(III) up to 1.9 mm/s off, most of all where the measured one is near zero."}, "notes": ["Spin–orbit coupling is left out, which can move the gradients at and beside Au and Sn. In our tests it moved some heavy elements' by next to nothing, and Bi's in Bi₂Se₃ by over half.", "The line was fitted to shifts from −1.47 to +2.45 mm/s, so one outside that range may be further off."], "caution": "Some of these results are doubtful; see the notes after them.", "values": {"sites": {"Au": {"isomer_shift_mm_per_s": null, "quadrupole_splitting_mm_per_s": -0.08}}}, "structure": {"cell": {"a": 4.267, "c": 11.799}, "sites": [["Ca", "2g", 0, 0.5, 0.2661], ["Pd", "1a", 0, 0, 0], ["Pd", "1b", 0.5, 0.5, 0], ["Pd", "2g", 0, 0.5, 0.6486], ["Au", "1c", 0.5, 0.5, 0.5], ["Sn", "1d", 0, 0, 0.5], ["Sn", "2g", 0, 0.5, 0.8672]], "relaxed_in": "r²SCAN", "starting_structure": "a calculated one from the Alexandria database"}, "ground_state": {"method": "r²SCAN", "program": "dft", "energy_above_hull_meV_per_atom": 63, "magnetic_order": "none"}, "notes_on_the_results": {"notes": ["The parameters are for atoms at rest. Velocities are for the γ ray of 77.3 keV. The splitting has the sign of eQVzz, for the ground level's tabulated quadrupole moment Q of +547 mb (Stone, IAEA, INDC(NDS)-0833, 2021).", "At Au the isomer shift comes out as +2.49 mm/s.", "At Au, a coarser mesh of k-points changes the quadrupole splitting by 0.06 mm/s.", "So its gradient, in 10²¹ V/m², isn't given as a value: Vzz = −0.76 along c and η = 0.", "By Löwdin's projections in the DFT code, Au's d orbitals hold 9.70 electrons, and dxy + dx²−y² − (dxz + dyz)/2 − dz² is −0.04, with z along the axis of Vzz. These counts move charge from anions to cations, so they compare only between sites with like neighbours, and to about 0.03 electron. A positive imbalance makes Vzz more positive, but uneven p orbitals, which aren't counted, often outweigh it.", "The isomer shift is against a source in Pt, from the density at the nucleus by a straight line that is fitted to the measured shifts of 12 sites. It misses those by nearly a fifth of their range, so the shift isn't given as a value."]}, "run_times": {"this_property": ["r²SCAN single point with electric field gradients (10 atoms, 1,960 k-points): 3.3 min on 4 vCPUs (Intel Xeon).", "r²SCAN single point with electric field gradients on a coarser k-mesh as a check (10 atoms, 864 k-points): 56 s on 4 vCPUs (Intel Xeon).", "r²SCAN single point (10 atoms, 384 k-points): 51 s on 4 vCPUs (Intel Xeon).", "Together these used 20 vCPU-minutes."]}}